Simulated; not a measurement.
{"formula": "TiCoIr6", "space_group": "P4/mmm", "property": "plasma frequency and Fermi velocity", "method": {"name": "r²SCAN", "program": "The DFT code and BoltzTraP2 26.3.1", "known_error": "In our tests on 28 metals, its plasma frequencies missed the measured ones by 13% in the median and were mostly too high, most of all in the magnets Fe and FeSn, at 1.7 and 2.6 times the measured."}, "notes": ["BoltzTraP2 interpolated the bands from 11835 irreducible k-points. The sums over the Fermi surface are at 300 K, without spin–orbit coupling. The plasma frequency is Drude's, unscreened. All electrons are taken to have one mean free path λ, which isn't calculated. Correlations that make electrons heavier are left out.", "These are the figures of the magnetic order that is given, and can change much with that order.", "The remaining notes are on the crystal's structure and ground state.", "r²SCAN puts the magnetic metals Cr, Fe and Co too low in energy beside many of their compounds, so one that has been made can seem unstable, most of all where that element is among its competing phases.", "r²SCAN can give a metal moments that are too large, or that the real one lacks, and can choose the wrong order."], "caution": "Some of these results are doubtful; see the notes after them.", "values": {"plasma_frequency_eV": 3.84, "rms_fermi_velocity_1e5_m_per_s": 3.16, "resistivity_times_mean_free_path_1e-16_ohm_m2": 12.7, "lowest_plasma_frequency_eV": 3.69, "highest_plasma_frequency_eV": 4.12, "resistivity_times_mean_free_path_along_best_axis_1e-16_ohm_m2": 10.9, "resistivity_times_mean_free_path_along_worst_axis_1e-16_ohm_m2": 13.8}, "structure": {"cell": {"a": 5.401, "c": 3.825}, "sites": [["Ti", "1a", 0, 0, 0], ["Co", "1c", 0.5, 0.5, 0], ["Ir", "2f", 0, 0.5, 0], ["Ir", "4k", 0.2547, 0.2547, 0.5]], "relaxed_in": "r²SCAN", "starting_structure": "a calculated one from the Alexandria database"}, "ground_state": {"method": "r²SCAN", "program": "dft", "energy_above_hull_meV_per_atom": 53, "magnetic_order": "antiferromagnetic"}, "notes_on_the_results": {"notes": ["The plasma frequency is 3.69 eV in the ab plane and 4.12 along c, with a root mean square of 3.84. On their own k-mesh, these sums have 0.79 states per eV and atom at the Fermi level.", "The resistivity times λ is 13.8 × 10⁻¹⁶ Ω m² in the ab plane and 10.9 along c, with a harmonic mean of 12.7.", "These figures aren't quite converged: between the two densest k-meshes that were used, the lowest, the middle and the highest plasma frequency differ by 0.11, 0.11 and 0.15 eV, and their root mean square by 3%."]}, "run_times": {"this_property": ["r²SCAN single point with band energies, 57 runs (16 atoms, 8×8×8 k-mesh, spin-polarised): from 26 s (bands at 40 k-points) to 3.7 min (bands at 395 k-points) on 16 vCPUs, summing to 67 min.", "BoltzTraP2, band interpolation and Boltzmann transport, 5 runs (16 atoms, 24 bands): from 8 s (94 irreducible k-points) to 30 s (1,503 irreducible k-points) on 4 vCPUs, summing to 70 s.", "BoltzTraP2, band interpolation and Boltzmann transport, 2 runs (16 atoms, 24 bands): 3.7 min (4,531 irreducible k-points) and 12 min (11,835 irreducible k-points) on 32 vCPUs.", "Together these used 26 vCPU-hours."]}}